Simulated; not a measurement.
{"material": "Hf0.5Zr0.5O2 with Gd on 12.5% of the cation sites, Ce on 6.25% of the cation sites and compensating vacancies on 3.12% of the O sites, stress-free", "wanted": "its permittivity, stiffness and piezoelectric constants", "series": ["Hf0.5Zr0.5O2 with 4 X on cation sites, 2 Ce on cation sites and 2 anion vacancies, in a cell of 32 formula units, stress-free: the element X changes", "Hf0.5Zr0.5O2 with 4 Gd on cation sites, 2 X on cation sites and 2 anion vacancies, in a cell of 32 formula units, stress-free: the element X changes", "Hf0.5Zr0.5O2 with 2n Gd on cation sites, n Ce on cation sites and n anion vacancies, in a cell of 32 formula units, stress-free: the number n changes", "Fluorite oxides with 4 Gd on cation sites, 2 Ce on cation sites and 2 anion vacancies, in a cell of 32 formula units, stress-free: the host changes"], "method": "Plane-wave PAW DFT in our DFT code, at 0 K, in a neutral periodic cell of 32 formula units, Hf13Zr13Gd4Ce2O62, with a smooth cutoff centred at 570 eV (510 in HSE06). Structures were searched with the learned potential PET-MAD, and relaxed on the forces of r²SCAN+rVV10. The cations are in one fixed quasi-random arrangement. Vacancies and guest anions are on the lowest sites that a search of each stress-free phase found. The search for the tetragonal phase leans against forms in which Hf and Zr lose their eighth bond, so such a form can lie lower. The cell's edges are relaxed and its angles held, but for the monoclinic one. The 4f shell of Gd is held in the core. Values in r²SCAN, PBEsol, LDA and HSE06 are each relaxed again in that functional, on its own lattice. Gaps are between the last filled and the first empty level on four k-points that include Γ, after a search for lower electronic states. Optical permittivities and Born charges are by perturbation theory, on k-points that our DFT code refines. The ions' harmonic response, the stiffness and the Berry phases are by finite differences on the k-point (¼, ¼, ¼), and in HSE06 on those four points.", "definitions": "Permittivities are relative and at fixed strain, stiffnesses are at fixed field, and piezoelectric constants are the proper ones. All are those of one domain, with no part from moving walls, hopping defects or a change of phase. Axes 1, 2 and 3 are x, y and z, which lie along or near each cell's a, b and c. In the polar phase a is the long axis, and c points along the polarisation as counted from the fluorite structure. The tetragonal phase has a cell like the fluorite's, and its fourfold axis is that of its largest shift, which is usually a. d33f is along c, with the plane across it clamped. A mean is a third of the trace. The effective polar frequency is that at which one vibration with all the Born charges' strength would give the ions' part of the permittivity. The shifts are means along axis 3, for a field or a strain along it, and linearity is tested only there. Coordinations are Hoppe's effective ones.", "known_errors": ["Mean errors of r²SCAN+rVV10 against measurements at room temperature, with marks that were set beforehand: monoclinic and polar fluorites' static permittivity, 17% on 4 values (mark 25%); bulk yttria-stabilised zirconia's static permittivity, 21% on 4 values (mark 20%) and 44% on 1 change with doping, which misses; doped tetragonal and cubic films' static permittivity, 41% on 6 values (mark 25%), which misses; yttria-stabilised zirconia's optical permittivity, 9% on 1 value (mark 10%).", "For HfO2 and its alloys alone, the sizes were off by these amounts: static permittivity −31 to +145% (8 values).", "For ZrO2 and its alloys alone, the sizes were off by these amounts: static permittivity −11 to +27% (6 values); optical permittivity +9% (1 value).", "Laboratories differ by up to about half on these permittivities. Stiffnesses, piezoelectric constants, strained films and uncompensated vacancies weren't checked against measurements.", "Against denser k-meshes, in one or two doped cells, the semilocal permittivities, stiffnesses and e33 moved by 0.2% at most, and the shears' e by under 2%, but the one k-point splits tetragonal HfO2's two equal principal values by up to 6%.", "In 16 polar cells VASP, along our DFT code's patterns of shifts, differed on average by 2.9% in the ions' part of ε33, 3.7% in e33 and 0.6% in C33.", "In 3 doped hafnias, the standard deviation between two or three quasi-random arrangements was 0 to 2% in the monoclinic phase's mean static permittivity, 1 to 5% in the polar one's, 18 to 39% in the tetragonal one's and 7 to 43% in e33.", "In 5 doped zirconias, the standard deviation between two or three quasi-random arrangements was 0 to 1% in the monoclinic phase's mean static permittivity, 1 to 10% in the polar one's, 2 to 7% in the tetragonal one's and 3 to 32% in e33."], "doubts": ["Some of these results are doubtful; see the notes after them."], "phases": {"polar orthorhombic (Pca2₁)": {"mean_static_permittivity": {"r²SCAN+rVV10": 38.1, "r²SCAN": 35.1, "HSE06": 32.4}, "static_permittivity_11_22_33": {"r²SCAN+rVV10": [24.4, 32.3, 57.5], "r²SCAN": [24.5, 32.2, 48.7], "HSE06": [23.3, 30.1, 43.6]}, "mean_optical_permittivity": {"r²SCAN+rVV10": 4.91, "r²SCAN": 4.88, "HSE06": 4.51}, "e33_C_per_m2": {"r²SCAN+rVV10": -1.2, "r²SCAN": -0.76, "HSE06": -0.41}, "e31_C_per_m2": {"r²SCAN+rVV10": 1.81, "r²SCAN": 0.89, "HSE06": 0.9}, "e32_C_per_m2": {"r²SCAN+rVV10": 0.14, "r²SCAN": -0.28, "HSE06": -0.18}, "e15_C_per_m2": {"r²SCAN+rVV10": 0.14, "r²SCAN": 0.11, "HSE06": 0.15}, "e24_C_per_m2": {"r²SCAN+rVV10": 1.05, "r²SCAN": 0.97, "HSE06": 0.87}, "d33_pm_per_V": {"r²SCAN+rVV10": -6.4, "r²SCAN": -3.2, "HSE06": -1.9}, "d31_pm_per_V": {"r²SCAN+rVV10": 10.2, "r²SCAN": 6.7, "HSE06": 6.1}, "d32_pm_per_V": {"r²SCAN+rVV10": -0.6, "r²SCAN": -1.9, "HSE06": -1.9}, "d15_pm_per_V": {"r²SCAN+rVV10": 1.7, "r²SCAN": 1.6, "HSE06": 3.3}, "d24_pm_per_V": {"r²SCAN+rVV10": 17.9, "r²SCAN": 16.6, "HSE06": 14.7}, "d33f_pm_per_V": {"r²SCAN+rVV10": -2.95, "r²SCAN": -1.75, "HSE06": -0.78}, "C11_C22_C33_GPa": {"r²SCAN+rVV10": [332, 398, 396], "r²SCAN": [321, 391, 390], "HSE06": [318, 399, 399]}, "C23_C13_C12_GPa": {"r²SCAN+rVV10": [143, 128, 128], "r²SCAN": [137, 116, 123], "HSE06": [136, 110, 119]}, "C44_C55_C66_GPa": {"r²SCAN+rVV10": [70, 56, 72], "r²SCAN": [69, 51, 69], "HSE06": [71, 49, 69]}, "Hill_bulk_and_shear_moduli_GPa": {"r²SCAN+rVV10": [212, 82], "r²SCAN": [204, 79], "HSE06": [202, 80]}, "gap_eV": {"r²SCAN+rVV10": 2.38, "r²SCAN": 2.33, "HSE06": 4.05}, "lattice_constants_A": {"r²SCAN+rVV10": [5.247, 5.136, 5.152], "r²SCAN": [5.265, 5.147, 5.165], "HSE06": [5.256, 5.139, 5.156]}, "no_value": {"PBEsol": "It relaxed to a structure nearer to the tetragonal phase. It ended 0.26 Å rms from the pure tetragonal phase, with 0 atoms over 0.7 Å from its sites, and 16% of the way to the polar phase.", "LDA": "It relaxed to a structure nearer to the cubic phase. It ended 0.21 Å rms from the pure cubic phase, with 0 atoms over 0.7 Å from its sites, and 16% of the way to the monoclinic phase."}, "what_explains_them_in_r²SCAN+rVV10": {"volume_per_cation_site_A3": 34.71, "density_g_per_cm3": 8.083, "by_element": {"Gd": {"coordination": 7.2, "bond_A": 2.341, "bader_charge_e": 2.22, "mean_born_charge_e": 4.06, "shift_against_O_pm_per_MV_per_cm": 8.1, "shift_against_O_pm_per_percent_of_strain": -1.52}, "Hf": {"coordination": 6.6, "bond_A": 2.133, "bader_charge_e": 2.72, "mean_born_charge_e": 5.23, "shift_against_O_pm_per_MV_per_cm": 11.9, "shift_against_O_pm_per_percent_of_strain": -0.89}, "Zr": {"coordination": 6.4, "bond_A": 2.138, "bader_charge_e": 2.68, "mean_born_charge_e": 5.34, "shift_against_O_pm_per_MV_per_cm": 11.15, "shift_against_O_pm_per_percent_of_strain": -0.76}, "Ce": {"coordination": 7.2, "bond_A": 2.296, "bader_charge_e": 2.41, "mean_born_charge_e": 5.36, "shift_against_O_pm_per_MV_per_cm": 6.56, "shift_against_O_pm_per_percent_of_strain": -0.48}, "O": {"coordination": 3.3, "bond_A": 2.16, "bader_charge_e": -1.35, "mean_born_charge_e": -2.65}}, "largest_shear_stress_that_the_held_shape_leaves_GPa": 1.8, "anions'_mean_polar_shift_A": 0.167, "vacancies'_and_guest_anions'_sites": [{"what": "anion vacancy", "bonded_sites": ["Zr", "Zr", "Zr"], "nearest_dopant_A": 4.3, "nearest_vacancy_A": 3.0}, {"what": "anion vacancy", "bonded_sites": ["Hf", "Zr", "Zr"], "nearest_dopant_A": 3.7, "nearest_vacancy_A": 3.0}], "effective_polar_frequency_per_cm": 220, "ions'_part_of_the_permittivity_33": {"linear": 52.6, "between fields of ±1 MV/cm": 213.3}, "with_the_ions_clamped": {"e33_C_per_m2": 0.4, "C33_GPa": 430}, "ions'_part_of_e33_C_per_m2": {"linear": -1.6, "between strains of ±0.5%": -1.61}}}, "tetragonal (P4₂/nmc)": {"mean_static_permittivity": {"r²SCAN+rVV10": 27.7, "r²SCAN": 29.4, "PBEsol": 29.6, "LDA": 27.1, "HSE06": 28.1}, "static_permittivity's_principal_values": {"r²SCAN+rVV10": [26.2, 27.3, 29.7], "r²SCAN": [27.5, 28.7, 31.9], "PBEsol": [27.8, 29.0, 31.9], "LDA": [25.4, 27.2, 28.7], "HSE06": [26.3, 28.1, 29.8]}, "mean_optical_permittivity": {"r²SCAN+rVV10": 4.96, "r²SCAN": 4.94, "PBEsol": 5.42, "LDA": 5.42, "HSE06": 4.56}, "Hill_bulk_and_shear_moduli_GPa": {"r²SCAN+rVV10": [212, 86]}, "gap_eV": {"r²SCAN+rVV10": 2.15, "r²SCAN": 2.14, "PBEsol": 1.9, "LDA": 1.94, "HSE06": 3.93}, "lattice_constants_A": {"r²SCAN+rVV10": [5.143, 5.16, 5.164], "r²SCAN": [5.156, 5.175, 5.178], "PBEsol": [5.135, 5.147, 5.151], "LDA": [5.093, 5.103, 5.109], "HSE06": [5.148, 5.165, 5.165]}, "share_of_Hf_and_Zr_with_eight_bonds_of_those_that_vacancies_allow": {"r²SCAN+rVV10": 0.46, "r²SCAN": 0.46, "PBEsol": 0.46, "LDA": 0.51, "HSE06": 0.46}, "note": "In r²SCAN+rVV10 it's nearer to the cubic phase than to the tetragonal one.", "what_explains_them_in_r²SCAN+rVV10": {"volume_per_cation_site_A3": 34.26, "density_g_per_cm3": 8.19, "by_element": {"Gd": {"coordination": 7.7, "bond_A": 2.351, "bader_charge_e": 2.22, "mean_born_charge_e": 4.07, "shift_against_O_pm_per_MV_per_cm": 0.73}, "Hf": {"coordination": 6.7, "bond_A": 2.134, "bader_charge_e": 2.72, "mean_born_charge_e": 5.26, "shift_against_O_pm_per_MV_per_cm": 0.93}, "Zr": {"coordination": 7.0, "bond_A": 2.169, "bader_charge_e": 2.69, "mean_born_charge_e": 5.38, "shift_against_O_pm_per_MV_per_cm": 0.94}, "Ce": {"coordination": 7.1, "bond_A": 2.298, "bader_charge_e": 2.39, "mean_born_charge_e": 5.26, "shift_against_O_pm_per_MV_per_cm": 0.85}, "O": {"coordination": 3.5, "bond_A": 2.176, "bader_charge_e": -1.36, "mean_born_charge_e": -2.66}}, "largest_shear_stress_that_the_held_shape_leaves_GPa": 0.7, "anions'_mean_tetragonal_shift_along_a_b_c_A": [0.1, 0.1, 0.09], "vacancies'_and_guest_anions'_sites": [{"what": "anion vacancy", "bonded_sites": ["Hf", "Hf", "Zr", "Zr"], "nearest_dopant_A": 4.3, "nearest_vacancy_A": 5.8}, {"what": "anion vacancy", "bonded_sites": ["Ce", "Hf", "Hf", "Zr"], "nearest_dopant_A": 2.2, "nearest_vacancy_A": 5.8}], "effective_polar_frequency_per_cm": 266, "ions'_part_of_the_permittivity_33": {"linear": 23.4, "between fields of ±1 MV/cm": 23.4}}}, "monoclinic (P2₁/c)": {"mean_static_permittivity": {"r²SCAN+rVV10": 19.4, "r²SCAN": 19.9, "PBEsol": 20.3, "LDA": 19.2, "HSE06": 19.2}, "static_permittivity's_principal_values": {"r²SCAN+rVV10": [17.1, 19.8, 21.3], "r²SCAN": [17.6, 20.3, 21.7], "PBEsol": [17.9, 20.7, 22.2], "LDA": [16.9, 19.6, 21.1], "HSE06": [17.2, 19.5, 20.9]}, "mean_optical_permittivity": {"r²SCAN+rVV10": 4.73, "r²SCAN": 4.7, "PBEsol": 5.14, "LDA": 5.15, "HSE06": 4.34}, "Hill_bulk_and_shear_moduli_GPa": {"r²SCAN+rVV10": [190, 81]}, "gap_eV": {"r²SCAN+rVV10": 1.99, "r²SCAN": 1.96, "PBEsol": 1.74, "LDA": 1.79, "HSE06": 3.67}, "lattice_constants_A": {"r²SCAN+rVV10": [5.355, 5.198, 5.241], "r²SCAN": [5.377, 5.216, 5.249], "PBEsol": [5.349, 5.195, 5.234], "LDA": [5.298, 5.153, 5.195], "HSE06": [5.371, 5.215, 5.236]}, "what_explains_them_in_r²SCAN+rVV10": {"angles_deg": [90.0, 90.0, 98.6], "volume_per_cation_site_A3": 36.06, "density_g_per_cm3": 7.781, "by_element": {"Gd": {"coordination": 6.7, "bond_A": 2.307, "bader_charge_e": 2.21, "mean_born_charge_e": 4.0, "shift_against_O_pm_per_MV_per_cm": 0.56}, "Hf": {"coordination": 6.4, "bond_A": 2.119, "bader_charge_e": 2.71, "mean_born_charge_e": 5.15, "shift_against_O_pm_per_MV_per_cm": 0.59}, "Zr": {"coordination": 6.5, "bond_A": 2.138, "bader_charge_e": 2.67, "mean_born_charge_e": 5.21, "shift_against_O_pm_per_MV_per_cm": 0.61}, "Ce": {"coordination": 6.4, "bond_A": 2.276, "bader_charge_e": 2.38, "mean_born_charge_e": 5.27, "shift_against_O_pm_per_MV_per_cm": 0.68}, "O": {"coordination": 3.3, "bond_A": 2.151, "bader_charge_e": -1.35, "mean_born_charge_e": -2.6}}, "largest_shear_stress_that_the_held_shape_leaves_GPa": 0.7, "vacancies'_and_guest_anions'_sites": [{"what": "anion vacancy", "bonded_sites": ["Ce", "Hf", "Zr"], "nearest_dopant_A": 2.1, "nearest_vacancy_A": 5.5}, {"what": "anion vacancy", "bonded_sites": ["Hf", "Hf", "Zr"], "nearest_dopant_A": 3.6, "nearest_vacancy_A": 5.5}], "effective_polar_frequency_per_cm": 323, "ions'_part_of_the_permittivity_33": {"linear": 15.0, "between fields of ±1 MV/cm": 15.0}}}}, "changes": {"from": "Hf0.5Zr0.5O2, stress-free", "the polar phase's mean static permittivity": {"r²SCAN+rVV10": 15.2, "r²SCAN": 11.5, "HSE06": 9.7, "methods_agree_on_the_sign": "yes"}, "the polar phase's e33, in C/m²": {"r²SCAN+rVV10": 0.32, "r²SCAN": 0.61, "HSE06": 0.94, "methods_agree_on_the_sign": "yes"}, "the polar phase's d33 with its plane clamped, in pm/V": {"r²SCAN+rVV10": 0.93, "r²SCAN": 1.73, "HSE06": 2.54, "methods_agree_on_the_sign": "yes"}, "the tetragonal phase's mean static permittivity": {"r²SCAN+rVV10": -32.5, "r²SCAN": -47.9, "PBEsol": -33.8, "LDA": -19.1, "HSE06": -34.8, "methods_agree_on_the_sign": "yes"}, "the monoclinic phase's mean static permittivity": {"r²SCAN+rVV10": 0.9, "r²SCAN": 1.1, "PBEsol": 0.9, "LDA": 0.7, "HSE06": 1.1, "methods_agree_on_the_sign": "yes"}}, "r²SCAN+rVV10_structure_of_the_polar_phase": {"cell_A": [[10.494, 0.0, 0.0], [0.0, 10.272, 0.0], [0.0, 0.0, 10.305]], "fractional_positions": {"Gd": "0.9987 0.0034 0.0043; 0.4927 0.4957 0.4898; 0.4989 0.2470 0.2461; 0.2584 0.4955 0.7457", "Hf": "0.9873 0.9878 0.5126; 0.0176 0.7549 0.2567; 0.9905 0.4823 0.4976; 0.0120 0.2599 0.7540; 0.7426 0.7546 0.5029; 0.7300 0.2493 0.4998; 0.5180 0.7560 0.2459; 0.4882 0.4938 0.0050; 0.5117 0.2545 0.7570; 0.2653 0.9849 0.2390; 0.2350 0.7534 0.0000; 0.2399 0.7679 0.5010; 0.2417 0.2638 0.0107", "Zr": "0.0158 0.7498 0.7517; 0.9883 0.4964 0.0013; 0.9897 0.2531 0.2415; 0.7657 0.9913 0.7541; 0.7746 0.9865 0.2576; 0.7409 0.7614 0.0066; 0.7619 0.4899 0.2527; 0.7341 0.2631 0.9996; 0.4905 0.9955 0.9951; 0.5045 0.9923 0.4859; 0.2454 0.9919 0.7628; 0.2578 0.5050 0.2391; 0.2423 0.2641 0.4958", "Ce": "0.7558 0.4993 0.7424; 0.5047 0.7564 0.7432", "O": "0.8649 0.8574 0.8771; 0.8856 0.8531 0.6279; 0.8760 0.8537 0.3826; 0.8885 0.8567 0.1371; 0.9296 0.5936 0.8337; 0.8468 0.5968 0.5666; 0.9385 0.5846 0.3240; 0.8234 0.5979 0.0804; 0.8704 0.3486 0.8743; 0.8879 0.3464 0.6173; 0.8575 0.3531 0.3741; 0.8832 0.3675 0.1212; 0.9245 0.0962 0.8155; 0.8256 0.0902 0.5781; 0.9330 0.0965 0.3513; 0.8419 0.1233 0.1143; 0.6186 0.9017 0.8769; 0.6386 0.8922 0.6164; 0.6231 0.8741 0.3749; 0.6423 0.8962 0.1292; 0.6781 0.6614 0.8452; 0.6126 0.6398 0.6007; 0.6770 0.6449 0.3393; 0.5729 0.6584 0.0810; 0.6094 0.3877 0.8793; 0.6325 0.3691 0.6258; 0.6243 0.3753 0.3711; 0.6354 0.3950 0.1211; 0.6761 0.1558 0.8262; 0.5582 0.1467 0.5861; 0.6537 0.1178 0.3539; 0.5880 0.1475 0.0679; 0.3552 0.8629 0.8786; 0.3723 0.9150 0.6140; 0.3746 0.8579 0.3666; 0.3907 0.8668 0.1244; 0.4328 0.5909 0.8414; 0.3536 0.6431 0.5940; 0.4254 0.5996 0.3069; 0.3235 0.5996 0.0744; 0.3680 0.3454 0.8805; 0.3763 0.3349 0.6198; 0.3444 0.3760 0.3688; 0.3772 0.3724 0.1209; 0.4149 0.0940 0.8251; 0.3492 0.1126 0.3874; 0.3488 0.1103 0.1034; 0.1167 0.8828 0.8704; 0.1319 0.8781 0.6284; 0.1213 0.9055 0.3764; 0.1445 0.8739 0.1303; 0.1645 0.6512 0.8514; 0.0929 0.6368 0.5881; 0.1792 0.6575 0.3433; 0.0785 0.6444 0.0981; 0.1120 0.3789 0.8800; 0.1253 0.3776 0.6180; 0.1054 0.3523 0.3749; 0.1285 0.3859 0.1238; 0.1619 0.1381 0.8738; 0.1191 0.1251 0.5988; 0.1203 0.1313 0.1585"}}, "notes_on_the_results": {"doubts": ["In every method the polar cell lies 42 to 43% of the way from the pure phase to the tetragonal phase, so its piezoelectric constants can be far from an undistorted one's.", "Of two searches for the stress-free polar phase, before any neutral vacancy was added, the less distorted cell was kept, which lay 42% of the way to another phase or variant. The other, at 43%, was 12 meV per formula unit lower in r²SCAN+rVV10.", "The polar phase's ions don't respond linearly to fields of ±1 MV/cm in r²SCAN+rVV10, so its linear values may hold only for much smaller ones.", "The methods disagree widely on the polar phase's e33, in C/m²: from -1.2 to -0.41.", "In every method the tetragonal cell has distorted with the cell's own period, and only 46 to 51% of the Hf and Zr that could have eight bonds keep them. That can halve its permittivity."]}, "run_times": ["one phase's search with PET-MAD, and its r²SCAN+rVV10 relaxations in our DFT code, 6 runs (94 atoms): 1,374 to 4,392 s each on 8 vCPUs (AMD EPYC).", "r²SCAN+rVV10 relaxations and responses to fields and strains, for 3 phases, in our DFT code (94 atoms): 5,732 s on 16 vCPUs (AMD EPYC).", "the phases relaxed again in r²SCAN, in our DFT code, with steps from PET-MAD (94 atoms): 256 s on 8 vCPUs (AMD EPYC).", "r²SCAN relaxations and responses to fields and strains, for 3 phases, in our DFT code (94 atoms): 2,540 s on 16 vCPUs (AMD EPYC).", "the phases relaxed again in PBEsol, in our DFT code, with steps from PET-MAD (94 atoms): 282 s on 8 vCPUs (AMD EPYC).", "PBEsol relaxations and responses to fields and strains, for 2 phases, in our DFT code (94 atoms): 1,191 s on 16 vCPUs (AMD EPYC).", "the phases relaxed again in LDA, in our DFT code, with steps from PET-MAD (94 atoms): 395 s on 8 vCPUs (AMD EPYC).", "LDA relaxations and responses to fields and strains, for 2 phases, in our DFT code (94 atoms): 810 s on 16 vCPUs (AMD EPYC).", "HSE06 relaxations and responses to fields and strains, for 3 phases, in our DFT code (94 atoms): 512 s on one H200."]}